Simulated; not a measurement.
{"material": "amorphous Hf₀.₈Ti₀.₂O₁.₄₅N₀.₃₆ on 3C-SiC", "family": "amorphous insulators on silicon, germanium and other cubic channels", "design": {"channel": "3C-SiC", "host": "Hf", "guest": "Ti", "share": 0.2, "nitrogen": 0.2}, "what": "one periodic stack of amorphous Hf₀.₈Ti₀.₂O₁.₄₅N₀.₃₆ and 3C-SiC(001), with two interfaces", "formula": "Hf24Ti6C60N14O59Si70", "method": "A stack is periodic, with two abrupt interfaces on 3C-SiC(001), and has no native oxide, interlayer, hydrogen or fixed charge. Both of the channel's faces end in Si. The insulator has just enough extra anions to take the electrons of the faces' cut bonds. The insulator was melted and quenched between the faces by the learned potential PET-MAD, with every mass set to 25 u, under restraints that keep the channel whole, its back bonds free of anions, the anions apart and the film unpolarised. Then r²SCAN relaxed it for up to about eight steps at one k-point, with the channel's inner planes held, and lined up the two sides by the potentials at their atoms. The insulator's edges are medians over 6 cells of the glass alone, which PET-MAD quenched and r²SCAN relaxed. They are from PBE0 with 1/ε∞ of exact exchange, in one snapshot of PET-MAD's zero-point and 300 K vibrations. The channel's edges are HSE06's at r²SCAN's lattice, with the valence edge raised as spin–orbit coupling raises r²SCAN's. The code is our DFT code, but for the channel's lattice and spin–orbit shift and the glass's ε∞, which are VASP's.", "check_against_measurements": {"summary": "This method failed its check, against internal photoemission from one group on 12 channels and photoemission from seven groups on silicon. Between channels, a change in the insulator's conduction edge over the channel's valence edge was 0.68 eV off (root mean square), where 0.5 was allowed and predicting no change gives 0.70. A change of insulator was 0.69 eV off for electrons, against 0.64, and 0.87 for holes, against 0.92. Without silica, both were about twice as far off as predicting no change. Against internal photoemission, the conduction edges of insulators other than silica lay 0.5 eV too low on silicon, on average, and 0.5 eV too high on germanium. Barriers for holes were 0.7 eV too high on average, and Al₂O₃'s and HfO₂'s on silicon 0.9 to 2.3 eV too high. Nine of the alloy channels weren't compared, SiGe among them. The channel's gap, which the barrier for electrons subtracts, is unchecked, as are the density, the permittivity and the bonds.", "properties": {}}, "caveats": ["The potential feels no long-range field, and it sets where the ions near the interface end up, and so the interface's dipole. Melting eight pairs again in r²SCAN moved their mean barriers by up to 0.7 eV, and the standard errors leave that out.", "A stack has a gap if r²SCAN gives it over 0.3 eV at its one k-point. The others are averaged in, and the mean is unsound if they are the majority.", "By our own rule, a cell is partly crystallised if its cations' strongest Bragg peak is over half a perfect crystal's. Glassy ones have 0.15 to 0.4 of it, and some lie between.", "The hybrid's gaps of these glasses can miss those of real films by about 2 eV either way. Silica's is 9.9 eV against a measured 8.9 (Afanas'ev and Stesmans, 2000)."], "this_stack": {"electron_barrier_ev": 1.721, "hole_barrier_ev": 0.531, "r2scan_gap_at_one_k_point_ev": 2.296}, "mean_of_all_stacks": {"electron_barrier_ev": 1.629, "hole_barrier_ev": 0.621, "percent_with_a_gap": 100.0}, "partly_crystallised": false, "strongest_bragg_peak_of_the_cations": 0.32, "mean_atom_of_the_channel_faces": {"bonds_to_insulator_anions": 2.0, "bonds_to_insulator_cations": 0.0, "bonds_along_the_face": 0.0, "share_with_under_four_bonds": 0.0}, "largest_force_left_ev_angstrom": 0.036, "quench_ps": 13.8, "structure_from_learned_potential": {"lattice_angstrom": [[8.708, 4.354, 0.0], [-4.354, 8.708, 0.0], [0.0, 0.0, 29.605]], "sites_fractional": [["Si", 0.9948, 0.9992, 0.4396], ["Si", 0.2774, 0.0887, 0.4392], ["Si", 0.1971, 0.3978, 0.4362], ["Si", 0.477, 0.495, 0.4473], ["Si", 0.4051, 0.7993, 0.4374], ["Si", 0.6961, 0.8993, 0.4402], ["Si", 0.579, 0.1739, 0.4468], ["Si", 0.9105, 0.3181, 0.4428], ["Si", 0.8276, 0.6245, 0.4424], ["Si", 0.1234, 0.7074, 0.4338], ["C", 0.2448, 0.2441, 0.4032], ["C", 0.3458, 0.9481, 0.4023], ["C", 0.4531, 0.6433, 0.4049], ["C", 0.5501, 0.3443, 0.4122], ["C", 0.6453, 0.0488, 0.404], ["C", 0.7538, 0.7532, 0.4035], ["C", 0.8537, 0.4623, 0.4063], ["C", 0.943, 0.1563, 0.4066], ["C", 0.0512, 0.8538, 0.4016], ["C", 0.1537, 0.5498, 0.4009], ["Si", 0.095, 0.1991, 0.367], ["Si", 0.1998, 0.901, 0.3655], ["Si", 0.3051, 0.5994, 0.3661], ["Si", 0.4006, 0.2971, 0.3689], ["Si", 0.4976, 0.9992, 0.3669], ["Si", 0.6023, 0.6973, 0.3681], ["Si", 0.699, 0.401, 0.3709], ["Si", 0.7958, 0.1024, 0.3683], ["Si", 0.9008, 0.8014, 0.3661], ["Si", 0.0004, 0.5025, 0.3663], ["C", 0.15, 0.05, 0.3309], ["C", 0.45, 0.15, 0.3309], ["C", 0.35, 0.45, 0.3309], ["C", 0.65, 0.55, 0.3309], ["C", 0.55, 0.85, 0.3309], ["C", 0.85, 0.95, 0.3309], ["C", 0.75, 0.25, 0.3309], ["C", 0.05, 0.35, 0.3309], ["C", 0.95, 0.65, 0.3309], ["C", 0.25, 0.75, 0.3309], ["Si", 0.0, 0.0, 0.2941], ["Si", 0.3, 0.1, 0.2941], ["Si", 0.2, 0.4, 0.2941], ["Si", 0.5, 0.5, 0.2941], ["Si", 0.4, 0.8, 0.2941], ["Si", 0.7, 0.9, 0.2941], ["Si", 0.6, 0.2, 0.2941], ["Si", 0.9, 0.3, 0.2941], ["Si", 0.8, 0.6, 0.2941], ["Si", 0.1, 0.7, 0.2941], ["C", 0.25, 0.25, 0.2574], ["C", 0.35, 0.95, 0.2574], ["C", 0.45, 0.65, 0.2574], ["C", 0.55, 0.35, 0.2574], ["C", 0.65, 0.05, 0.2574], ["C", 0.75, 0.75, 0.2574], ["C", 0.85, 0.45, 0.2574], ["C", 0.95, 0.15, 0.2574], ["C", 0.05, 0.85, 0.2574], ["C", 0.15, 0.55, 0.2574], ["Si", 0.1, 0.2, 0.2206], ["Si", 0.2, 0.9, 0.2206], ["Si", 0.3, 0.6, 0.2206], ["Si", 0.4, 0.3, 0.2206], ["Si", 0.5, 1.0, 0.2206], ["Si", 0.6, 0.7, 0.2206], ["Si", 0.7, 0.4, 0.2206], ["Si", 0.8, 0.1, 0.2206], ["Si", 0.9, 0.8, 0.2206], ["Si", 1.0, 0.5, 0.2206], ["C", 0.15, 0.05, 0.1838], ["C", 0.45, 0.15, 0.1838], ["C", 0.35, 0.45, 0.1838], ["C", 0.65, 0.55, 0.1838], ["C", 0.55, 0.85, 0.1838], ["C", 0.85, 0.95, 0.1838], ["C", 0.75, 0.25, 0.1838], ["C", 0.05, 0.35, 0.1838], ["C", 0.95, 0.65, 0.1838], ["C", 0.25, 0.75, 0.1838], ["Si", 0.0, 0.0, 0.1471], ["Si", 0.3, 0.1, 0.1471], ["Si", 0.2, 0.4, 0.1471], ["Si", 0.5, 0.5, 0.1471], ["Si", 0.4, 0.8, 0.1471], ["Si", 0.7, 0.9, 0.1471], ["Si", 0.6, 0.2, 0.1471], ["Si", 0.9, 0.3, 0.1471], ["Si", 0.8, 0.6, 0.1471], ["Si", 0.1, 0.7, 0.1471], ["C", 0.25, 0.25, 0.1103], ["C", 0.35, 0.95, 0.1103], ["C", 0.45, 0.65, 0.1103], ["C", 0.55, 0.35, 0.1103], ["C", 0.65, 0.05, 0.1103], ["C", 0.75, 0.75, 0.1103], ["C", 0.85, 0.45, 0.1103], ["C", 0.95, 0.15, 0.1103], ["C", 0.05, 0.85, 0.1103], ["C", 0.15, 0.55, 0.1103], ["Si", 0.1019, 0.1964, 0.0739], ["Si", 0.1999, 0.8982, 0.0729], ["Si", 0.2986, 0.6023, 0.0728], ["Si", 0.3976, 0.304, 0.0737], ["Si", 0.4979, 0.0042, 0.0739], ["Si", 0.6034, 0.7037, 0.0716], ["Si", 0.7018, 0.4022, 0.0738], ["Si", 0.7989, 0.0994, 0.0745], ["Si", 0.8966, 0.7972, 0.0718], ["Si", 0.0011, 0.4969, 0.0733], ["C", 0.1492, 0.0466, 0.0359], ["C", 0.4465, 0.1561, 0.037], ["C", 0.3482, 0.4536, 0.0357], ["C", 0.6573, 0.5509, 0.0333], ["C", 0.5479, 0.8582, 0.0358], ["C", 0.844, 0.9513, 0.0356], ["C", 0.7502, 0.2509, 0.0383], ["C", 0.0539, 0.344, 0.0372], ["C", 0.95, 0.6438, 0.0343], ["C", 0.2486, 0.7505, 0.0341], ["Si", 0.9988, 0.9921, 0.0004], ["Si", 0.2991, 0.1017, 0.0001], ["Si", 0.199, 0.3997, 0.9986], ["Si", 0.4976, 0.5076, 0.0004], ["Si", 0.4002, 0.8051, 0.9987], ["Si", 0.684, 0.935, 0.9991], ["Si", 0.5945, 0.2192, 0.0025], ["Si", 0.9068, 0.2779, 0.0034], ["Si", 0.8192, 0.5654, 0.9946], ["Si", 0.0987, 0.6967, 0.997], ["O", 0.6634, 0.8886, 0.544], ["Hf", 0.3837, 0.4784, 0.8338], ["Hf", 0.7927, 0.0032, 0.7417], ["O", 0.1309, 0.2171, 0.6815], ["O", 0.3373, 0.3686, 0.6219], ["N", 0.5437, 0.8557, 0.4678], ["Hf", 0.0995, 0.0057, 0.5458], ["O", 0.7999, 0.6371, 0.5696], ["O", 0.3705, 0.2772, 0.8268], ["Ti", 0.605, 0.6237, 0.7459], ["N", 0.6763, 0.7989, 0.743], ["O", 0.0636, 0.3544, 0.4669], ["O", 0.5429, 0.54, 0.4944], ["O", 0.6588, 0.5421, 0.686], ["Hf", 0.2474, 0.716, 0.7231], ["O", 0.5397, 0.0455, 0.7741], ["O", 0.251, 0.527, 0.776], ["O", 0.9348, 0.1424, 0.5345], ["Ti", 0.7658, 0.0473, 0.5498], ["O", 0.7749, 0.7751, 0.6496], ["Hf", 0.4803, 0.9861, 0.5265], ["O", 0.689, 0.7824, 0.8709], ["Hf", 0.6102, 0.656, 0.9167], ["O", 0.8108, 0.9347, 0.8089], ["O", 0.6025, 0.2557, 0.6586], ["N", 0.9955, 0.7225, 0.8664], ["O", 0.7009, 0.8476, 0.9533], ["O", 0.7457, 0.2088, 0.7426], ["Hf", 0.9379, 0.2156, 0.6396], ["Ti", 0.6019, 0.8164, 0.676], ["O", 0.8677, 0.4107, 0.9718], ["O", 0.4455, 0.9313, 0.846], ["O", 0.8505, 0.9413, 0.4651], ["O", 0.6561, 0.1211, 0.4928], ["O", 0.2983, 0.0633, 0.5623], ["O", 0.5869, 0.5651, 0.6029], ["N", 0.4495, 0.6917, 0.7005], ["O", 0.9498, 0.4355, 0.8563], ["N", 0.0845, 0.305, 0.5965], ["O", 0.3511, 0.9556, 0.9736], ["Hf", 0.9468, 0.353, 0.5435], ["Hf", 0.0143, 0.5402, 0.9068], ["O", 0.7696, 0.6614, 0.4918], ["Hf", 0.0579, 0.5412, 0.8095], ["O", 0.2593, 0.7498, 0.4632], ["Hf", 0.1553, 0.5101, 0.6157], ["Hf", 0.6036, 0.6737, 0.5419], ["O", 0.2613, 0.8964, 0.7577], ["O", 0.6417, 0.0076, 0.6896], ["O", 0.9888, 0.6334, 0.6308], ["O", 0.8222, 0.3652, 0.5952], ["Ti", 0.8453, 0.3729, 0.7401], ["O", 0.9918, 0.6632, 0.4655], ["Hf", 0.8779, 0.8182, 0.9149], ["Hf", 0.9606, 0.7042, 0.537], ["N", 0.14, 0.5424, 0.9667], ["Hf", 0.9803, 0.8542, 0.6346], ["N", 0.4632, 0.6594, 0.9687], ["Hf", 0.4605, 0.5069, 0.6586], ["Hf", 0.7876, 0.5494, 0.6332], ["O", 0.522, 0.5164, 0.8807], ["Hf", 0.149, 0.0204, 0.7134], ["O", 0.7848, 0.0874, 0.6116], ["Hf", 0.3391, 0.0701, 0.8126], ["O", 0.819, 0.3405, 0.4873], ["O", 0.024, 0.382, 0.7635], ["N", 0.139, 0.0356, 0.4723], ["O", 0.3905, 0.1082, 0.6657], ["O", 0.642, 0.0834, 0.9742], ["N", 0.0286, 0.8449, 0.9667], ["N", 0.1648, 0.8406, 0.6723], ["Hf", 0.6, 0.854, 0.8131], ["O", 0.418, 0.1298, 0.4691], ["O", 0.327, 0.4409, 0.4661], ["O", 0.9285, 0.0136, 0.6826], ["O", 0.9069, 0.9024, 0.5611], ["O", 0.0747, 0.05, 0.6141], ["O", 0.2494, 0.2491, 0.9736], ["O", 0.1572, 0.008, 0.8369], ["O", 0.0553, 0.7158, 0.771], ["Ti", 0.3099, 0.8037, 0.6039], ["N", 0.8224, 0.6255, 0.938], ["O", 0.0619, 0.5282, 0.5474], ["O", 0.7617, 0.5096, 0.767], ["O", 0.9504, 0.1383, 0.9737], ["N", 0.1333, 0.8073, 0.5691], ["O", 0.2019, 0.5268, 0.8613], ["O", 0.5491, 0.3615, 0.974], ["O", 0.0004, 0.0165, 0.7597], ["O", 0.5668, 0.1185, 0.5706], ["Hf", 0.2322, 0.3635, 0.7306], ["O", 0.8877, 0.3858, 0.6788], ["O", 0.5075, 0.6525, 0.7999], ["Ti", 0.5892, 0.0944, 0.6323], ["Hf", 0.5063, 0.1851, 0.7208], ["N", 0.3238, 0.6295, 0.6143], ["O", 0.2894, 0.1578, 0.7477], ["O", 0.1947, 0.5192, 0.6862], ["Hf", 0.022, 0.8789, 0.8131], ["Hf", 0.2553, 0.1866, 0.6199], ["N", 0.4371, 0.3827, 0.7203], ["O", 0.496, 0.8893, 0.6294], ["O", 0.4216, 0.7974, 0.5482]]}, "structure_after_r2scan": {"lattice_angstrom": [[8.708, 4.354, 0.0], [-4.354, 8.708, 0.0], [0.0, 0.0, 29.605]], "sites_fractional": [["Si", 0.997, 0.9987, 0.4402], ["Si", 0.2788, 0.0882, 0.4398], ["Si", 0.1992, 0.398, 0.4367], ["Si", 0.4789, 0.494, 0.4481], ["Si", 0.4069, 0.7981, 0.438], ["Si", 0.6976, 0.8988, 0.4405], ["Si", 0.581, 0.1727, 0.4476], ["Si", 0.9121, 0.3161, 0.4433], ["Si", 0.8283, 0.6223, 0.4428], ["Si", 0.1249, 0.707, 0.4338], ["C", 0.2458, 0.2442, 0.4037], ["C", 0.347, 0.9478, 0.4027], ["C", 0.454, 0.6422, 0.4053], ["C", 0.5514, 0.3433, 0.4129], ["C", 0.6467, 0.0487, 0.4044], ["C", 0.7548, 0.7517, 0.4042], ["C", 0.8547, 0.4609, 0.4069], ["C", 0.9446, 0.1556, 0.4068], ["C", 0.0523, 0.8533, 0.4019], ["C", 0.1548, 0.5492, 0.4012], ["Si", 0.096, 0.1993, 0.3674], ["Si", 0.2008, 0.9012, 0.3658], ["Si", 0.3058, 0.5991, 0.3664], ["Si", 0.4013, 0.2969, 0.3693], ["Si", 0.4984, 0.9995, 0.3672], ["Si", 0.6027, 0.697, 0.3684], ["Si", 0.6997, 0.4005, 0.3712], ["Si", 0.7966, 0.1021, 0.3686], ["Si", 0.9015, 0.8012, 0.3665], ["Si", 0.0011, 0.5025, 0.3666], ["C", 0.15, 0.05, 0.3309], ["C", 0.45, 0.15, 0.3309], ["C", 0.35, 0.45, 0.3309], ["C", 0.65, 0.55, 0.3309], ["C", 0.55, 0.85, 0.3309], ["C", 0.85, 0.95, 0.3309], ["C", 0.75, 0.25, 0.3309], ["C", 0.05, 0.35, 0.3309], ["C", 0.95, 0.65, 0.3309], ["C", 0.25, 0.75, 0.3309], ["Si", 0.0, 0.0, 0.2941], ["Si", 0.3, 0.1, 0.2941], ["Si", 0.2, 0.4, 0.2941], ["Si", 0.5, 0.5, 0.2941], ["Si", 0.4, 0.8, 0.2941], ["Si", 0.7, 0.9, 0.2941], ["Si", 0.6, 0.2, 0.2941], ["Si", 0.9, 0.3, 0.2941], ["Si", 0.8, 0.6, 0.2941], ["Si", 0.1, 0.7, 0.2941], ["C", 0.25, 0.25, 0.2574], ["C", 0.35, 0.95, 0.2574], ["C", 0.45, 0.65, 0.2574], ["C", 0.55, 0.35, 0.2574], ["C", 0.65, 0.05, 0.2574], ["C", 0.75, 0.75, 0.2574], ["C", 0.85, 0.45, 0.2574], ["C", 0.95, 0.15, 0.2574], ["C", 0.05, 0.85, 0.2574], ["C", 0.15, 0.55, 0.2574], ["Si", 0.1, 0.2, 0.2206], ["Si", 0.2, 0.9, 0.2206], ["Si", 0.3, 0.6, 0.2206], ["Si", 0.4, 0.3, 0.2206], ["Si", 0.5, 1.0, 0.2206], ["Si", 0.6, 0.7, 0.2206], ["Si", 0.7, 0.4, 0.2206], ["Si", 0.8, 0.1, 0.2206], ["Si", 0.9, 0.8, 0.2206], ["Si", 1.0, 0.5, 0.2206], ["C", 0.15, 0.05, 0.1838], ["C", 0.45, 0.15, 0.1838], ["C", 0.35, 0.45, 0.1838], ["C", 0.65, 0.55, 0.1838], ["C", 0.55, 0.85, 0.1838], ["C", 0.85, 0.95, 0.1838], ["C", 0.75, 0.25, 0.1838], ["C", 0.05, 0.35, 0.1838], ["C", 0.95, 0.65, 0.1838], ["C", 0.25, 0.75, 0.1838], ["Si", 0.0, 0.0, 0.1471], ["Si", 0.3, 0.1, 0.1471], ["Si", 0.2, 0.4, 0.1471], ["Si", 0.5, 0.5, 0.1471], ["Si", 0.4, 0.8, 0.1471], ["Si", 0.7, 0.9, 0.1471], ["Si", 0.6, 0.2, 0.1471], ["Si", 0.9, 0.3, 0.1471], ["Si", 0.8, 0.6, 0.1471], ["Si", 0.1, 0.7, 0.1471], ["C", 0.25, 0.25, 0.1103], ["C", 0.35, 0.95, 0.1103], ["C", 0.45, 0.65, 0.1103], ["C", 0.55, 0.35, 0.1103], ["C", 0.65, 0.05, 0.1103], ["C", 0.75, 0.75, 0.1103], ["C", 0.85, 0.45, 0.1103], ["C", 0.95, 0.15, 0.1103], ["C", 0.05, 0.85, 0.1103], ["C", 0.15, 0.55, 0.1103], ["Si", 0.1018, 0.1967, 0.074], ["Si", 0.2002, 0.898, 0.073], ["Si", 0.2986, 0.602, 0.0728], ["Si", 0.3975, 0.3037, 0.0738], ["Si", 0.4981, 0.0037, 0.074], ["Si", 0.6034, 0.7032, 0.0717], ["Si", 0.7019, 0.4024, 0.0738], ["Si", 0.7988, 0.0989, 0.0746], ["Si", 0.8968, 0.7969, 0.0719], ["Si", 0.001, 0.497, 0.0733], ["C", 0.1493, 0.0466, 0.0366], ["C", 0.4464, 0.1555, 0.0378], ["C", 0.3477, 0.4531, 0.0363], ["C", 0.6573, 0.5512, 0.0338], ["C", 0.548, 0.8577, 0.0366], ["C", 0.844, 0.9506, 0.0363], ["C", 0.7498, 0.25, 0.0392], ["C", 0.0531, 0.3439, 0.0377], ["C", 0.9498, 0.6439, 0.035], ["C", 0.2489, 0.7501, 0.0349], ["Si", 0.9988, 0.992, 0.0011], ["Si", 0.2992, 0.1013, 0.0011], ["Si", 0.1984, 0.399, 0.9993], ["Si", 0.4971, 0.507, 0.0011], ["Si", 0.4006, 0.8045, 0.9995], ["Si", 0.6841, 0.9334, 1.0], ["Si", 0.5947, 0.2177, 0.0037], ["Si", 0.9055, 0.2782, 0.0043], ["Si", 0.8199, 0.5657, 0.995], ["Si", 0.099, 0.6967, 0.9978], ["O", 0.6703, 0.8833, 0.5448], ["Hf", 0.3879, 0.4721, 0.8335], ["Hf", 0.8072, 0.998, 0.7417], ["O", 0.1415, 0.2111, 0.6813], ["O", 0.3462, 0.365, 0.6231], ["N", 0.5463, 0.8533, 0.4683], ["Hf", 0.1067, 0.0011, 0.5465], ["O", 0.8096, 0.6365, 0.5712], ["O", 0.378, 0.2711, 0.8286], ["Ti", 0.6236, 0.6183, 0.7467], ["N", 0.6933, 0.7931, 0.7439], ["O", 0.0655, 0.3551, 0.4676], ["O", 0.545, 0.538, 0.4955], ["O", 0.674, 0.5262, 0.6883], ["Hf", 0.2625, 0.7092, 0.7238], ["O", 0.5483, 0.0389, 0.7753], ["O", 0.258, 0.5191, 0.7759], ["O", 0.9422, 0.1388, 0.5372], ["Ti", 0.7727, 0.0422, 0.5499], ["O", 0.7845, 0.7669, 0.6512], ["Hf", 0.4863, 0.9851, 0.5267], ["O", 0.6933, 0.7804, 0.8721], ["Hf", 0.6122, 0.6553, 0.9172], ["O", 0.8195, 0.9328, 0.8096], ["O", 0.6078, 0.2495, 0.6594], ["N", 0.9982, 0.7258, 0.8682], ["O", 0.6998, 0.8465, 0.9542], ["O", 0.7568, 0.2025, 0.7436], ["Hf", 0.9491, 0.2084, 0.6387], ["Ti", 0.6131, 0.8116, 0.6767], ["O", 0.8628, 0.41, 0.9736], ["O", 0.4527, 0.9219, 0.8468], ["O", 0.8524, 0.9411, 0.4658], ["O", 0.6564, 0.1174, 0.494], ["O", 0.306, 0.0566, 0.5622], ["O", 0.5993, 0.5581, 0.6045], ["N", 0.4676, 0.6835, 0.7018], ["O", 0.9558, 0.4339, 0.8572], ["N", 0.096, 0.3017, 0.5961], ["O", 0.3506, 0.9554, 0.9753], ["Hf", 0.9555, 0.3503, 0.5435], ["Hf", 0.0224, 0.5443, 0.9056], ["O", 0.7734, 0.6529, 0.4932], ["Hf", 0.0602, 0.5309, 0.8077], ["O", 0.2602, 0.7493, 0.4638], ["Hf", 0.1665, 0.5081, 0.6149], ["Hf", 0.6108, 0.6689, 0.5429], ["O", 0.2779, 0.8906, 0.7573], ["O", 0.6511, 0.0024, 0.6909], ["O", 0.9991, 0.6238, 0.6348], ["O", 0.8322, 0.3593, 0.5955], ["Ti", 0.8558, 0.3659, 0.7393], ["O", 0.9928, 0.663, 0.4654], ["Hf", 0.8778, 0.819, 0.9156], ["Hf", 0.9643, 0.7017, 0.5362], ["N", 0.1393, 0.5418, 0.968], ["Hf", 0.994, 0.8445, 0.6354], ["N", 0.4645, 0.6592, 0.9701], ["Hf", 0.4737, 0.4978, 0.6596], ["Hf", 0.7991, 0.5424, 0.6344], ["O", 0.5201, 0.5171, 0.8819], ["Hf", 0.1625, 0.0142, 0.7133], ["O", 0.7922, 0.0793, 0.6122], ["Hf", 0.3485, 0.0627, 0.8134], ["O", 0.8224, 0.332, 0.4883], ["O", 0.0343, 0.3692, 0.7632], ["N", 0.141, 0.0352, 0.4731], ["O", 0.3957, 0.1001, 0.6665], ["O", 0.6415, 0.0819, 0.9758], ["N", 0.0282, 0.8446, 0.9684], ["N", 0.1757, 0.833, 0.6739], ["Hf", 0.6096, 0.851, 0.813], ["O", 0.4197, 0.1285, 0.47], ["O", 0.3287, 0.4402, 0.467], ["O", 0.9398, 0.0072, 0.6825], ["O", 0.9159, 0.8987, 0.5601], ["O", 0.086, 0.0451, 0.6148], ["O", 0.2494, 0.2479, 0.9751], ["O", 0.1678, 0.0013, 0.8376], ["O", 0.0691, 0.711, 0.7731], ["Ti", 0.3217, 0.7982, 0.604], ["N", 0.826, 0.6261, 0.9387], ["O", 0.0671, 0.5286, 0.5486], ["O", 0.7882, 0.5084, 0.7687], ["O", 0.9496, 0.1385, 0.9753], ["N", 0.1384, 0.8016, 0.5726], ["O", 0.2056, 0.5222, 0.8606], ["O", 0.5488, 0.3596, 0.9759], ["O", 0.0138, 0.0076, 0.76], ["O", 0.5729, 0.1127, 0.572], ["Hf", 0.2413, 0.3567, 0.7297], ["O", 0.9023, 0.3765, 0.6787], ["O", 0.5217, 0.6456, 0.7997], ["Ti", 0.5996, 0.0872, 0.6331], ["Hf", 0.5134, 0.1763, 0.7215], ["N", 0.3378, 0.6258, 0.616], ["O", 0.2992, 0.1524, 0.7487], ["O", 0.2104, 0.515, 0.6864], ["Hf", 0.0307, 0.874, 0.8141], ["Hf", 0.2658, 0.1825, 0.6196], ["N", 0.4475, 0.3749, 0.7223], ["O", 0.5072, 0.8847, 0.6302], ["O", 0.4306, 0.7941, 0.5487]]}, "definitions": "The barrier for holes is the channel's valence edge less the insulator's, and that for electrons is the insulator's conduction edge less the channel's. By our own rule, the glass's valence edge passes over one filled level for every 20 anions, which in oxides usually puts it 0.2 to 0.7 eV under the highest, and with nitrogen can put it further. Its conduction edge passes over up to as many empty levels that are spread over fewer than ten atoms.", "run_times": ["r²SCAN and HSE06 on the channel's crystal in our DFT code (8 atoms): 9 s on 16 vCPUs (AMD EPYC).", "melt, quench and vibrations of the glass with PET-MAD, 6 runs (99 atoms): 696 to 803 s each on 4 vCPUs (Intel Xeon).", "r²SCAN relaxation of the glass in our DFT code, 6 runs (99 atoms): 232 to 465 s each on 16 vCPUs (AMD EPYC, Intel Xeon).", "levels of the glass in our DFT code, once with HSE06 and twice with dielectric-dependent PBE0, 6 runs (99 atoms): 440 to 989 s each on 16 vCPUs (AMD EPYC, Intel Xeon).", "melt and quench of the insulator on the channel with PET-MAD, 10 runs (233 atoms): 725 to 1,507 s each on 16 vCPUs (AMD EPYC, Intel Xeon).", "r²SCAN relaxation of the stack in our DFT code, 10 runs (233 atoms): 104 to 353 s each on 16 vCPUs (AMD EPYC, Intel Xeon)."]}